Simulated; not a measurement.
{"formula": "Y4Sn3", "space_group": "I-43d", "property": "band gap", "method": {"name": "HSE06, without phonons or spin–orbit coupling, but for the values that name the coupling", "program": "dft", "known_error": "In our tests HSE06 closed several narrow gaps, of up to 0.3 eV, and an optical one of 0.75 eV. A zero can also be false where the real crystal has a lower symmetry."}, "caution": "The crystal's structure or ground state is in some doubt; see the notes after the results.", "values": {"band_gap_eV": 0.0, "band_gap_with_spin_orbit_eV": 0.0}, "structure": {"cell": {"a": 9.3}, "sites": [["Y", "16c", 0.0699, 0.0699, 0.0699], ["Sn", "12a", 0.375, 0, 0.25]], "relaxed_in": "r²SCAN", "starting_structure": "a calculated one from the Open Quantum Materials Database"}, "ground_state": {"method": "r²SCAN", "program": "dft", "energy_above_hull_meV_per_atom": 0, "band_gap_eV": 0.0, "band_gap_with_spin_orbit_eV": 0.0, "magnetic_order": "none"}, "notes_on_the_results": {"notes": ["The valence and conduction bands overlap, by at least 0.23 eV.", "When HSE06 is made self-consistent with spin–orbit coupling, any gap is still under 0.05 eV.", "The remaining notes are on the crystal's structure and ground state.", "The ground state's bands, in r²SCAN, touch or overlap only slightly, and that functional can close a real gap."]}, "run_times": {"this_property": ["HSE06 single point with band energies (14 atoms, 32 k-points, bands at 3 k-points): 47 s on 16 vCPUs (AMD EPYC).", "HSE06+SOC single point with band energies (14 atoms, 32 k-points, bands at 2 k-points): 3.6 min on 32 vCPUs (AMD EPYC).", "Together these used 2.1 vCPU-hours."]}}